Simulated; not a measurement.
{"formula": "Al(HPO4)(H2PO4)·H2O", "space_group": "P2_1/c", "property": "electric field gradients and quadrupole couplings", "method": {"name": "r²SCAN+rVV10", "program": "dft", "known_error": "In our tests on 74 crystals, 83 quadrupole couplings of various elements lay typically 10% from the measured ones, and within 25% four times in five, though small ones can be far off."}, "notes": ["The gradients are for atoms at rest. Vzz is the tensor's principal value of largest size. A coupling is the size of eQVzz/h, for the isotope's tabulated quadrupole moment Q (Stone, IAEA, INDC(NDS)-0833, 2021). A site's number counts its element's sites in the structure's order.", "Our tests had no ²H. Where water or a CH₃, NH₃ or NH₄ group turns, a measured coupling is an average, and can be far smaller.", "The remaining notes are on the crystal's structure and ground state.", "The gap in r²SCAN+rVV10 is typically 20 to 30% too narrow, by our tests."], "caution": "Some of these results are doubtful; see the notes after them.", "structure": {"cell": {"a": 7.753, "b": 9.117, "c": 9.281, "beta": 111.02}, "sites": [["Al", "4e", 0.1299, 0.2167, 0.435], ["H", "4e", 0.1187, 0.0902, 0.1365], ["H", "4e", 0.2326, 0.6144, 0.2389], ["H", "4e", 0.2585, 0.0371, 0.0632], ["H", "4e", 0.373, 0.7023, 0.5787], ["H", "4e", 0.442, 0.6445, 0.9283], ["P", "4e", 0.1331, 0.6193, 0.8667], ["P", "4e", 0.3785, 0.1023, 0.7668], ["O", "4e", 0.0306, 0.6518, 0.9732], ["O", "4e", 0.0818, 0.7184, 0.7265], ["O", "4e", 0.117, 0.0422, 0.3203], ["O", "4e", 0.1537, 0.103, 0.0454], ["O", "4e", 0.2844, 0.2016, 0.8439], ["O", "4e", 0.3498, 0.5641, 0.2932], ["O", "4e", 0.3425, 0.6564, 0.9702], ["O", "4e", 0.3395, 0.1378, 0.5982], ["O", "4e", 0.4065, 0.6134, 0.6463]], "relaxed_in": "r²SCAN+rVV10", "starting_structure": "a calculated one from the Materials Project"}, "values": {"sites": {"Al": {"Vzz_1e21_V_per_m2": 0.22, "asymmetry": 0.85, "Vzz_axis": "at 69° to its shortest bond (to O)", "isotope": "27Al", "quadrupole_coupling_size_MHz": 0.796, "highest_NQR_line_MHz": 0.216}, "H1": {"Vzz_1e21_V_per_m2": 3.31, "asymmetry": 0.15, "isotope": "2H", "quadrupole_coupling_size_MHz": 0.228, "highest_NQR_line_MHz": 0.18}, "H2": {"Vzz_1e21_V_per_m2": 3.58, "asymmetry": 0.07, "isotope": "2H", "quadrupole_coupling_size_MHz": 0.247, "highest_NQR_line_MHz": 0.189}, "H3": {"Vzz_1e21_V_per_m2": 3.6, "asymmetry": 0.13, "isotope": "2H", "quadrupole_coupling_size_MHz": 0.249, "highest_NQR_line_MHz": 0.195}, "H4": {"Vzz_1e21_V_per_m2": 2.72, "asymmetry": 0.15, "isotope": "2H", "quadrupole_coupling_size_MHz": 0.188, "highest_NQR_line_MHz": 0.148}, "H5": {"Vzz_1e21_V_per_m2": 3.28, "asymmetry": 0.1, "isotope": "2H", "quadrupole_coupling_size_MHz": 0.227, "highest_NQR_line_MHz": 0.176}, "P1": {"Vzz_1e21_V_per_m2": 3.47, "asymmetry": 0.29}, "P2": {"Vzz_1e21_V_per_m2": -2.66, "asymmetry": 0.44}, "O1": {"Vzz_1e21_V_per_m2": 10.5, "asymmetry": 0.12, "isotope": "17O", "quadrupole_coupling_size_MHz": 6.53, "highest_NQR_line_MHz": 1.95}, "O2": {"Vzz_1e21_V_per_m2": 9.75, "asymmetry": 0.28, "isotope": "17O", "quadrupole_coupling_size_MHz": 6.04, "highest_NQR_line_MHz": 1.78}, "O3": {"Vzz_1e21_V_per_m2": 9.33, "asymmetry": 0.28, "isotope": "17O", "quadrupole_coupling_size_MHz": 5.77, "highest_NQR_line_MHz": 1.71}, "O4": {"Vzz_1e21_V_per_m2": -15.0, "asymmetry": 0.53, "isotope": "17O", "quadrupole_coupling_size_MHz": 9.29, "highest_NQR_line_MHz": 2.66}, "O5": {"Vzz_1e21_V_per_m2": 10.4, "asymmetry": 0.16, "isotope": "17O", "quadrupole_coupling_size_MHz": 6.46, "highest_NQR_line_MHz": 1.93}, "O6": {"Vzz_1e21_V_per_m2": 13.2, "asymmetry": 0.74, "isotope": "17O", "quadrupole_coupling_size_MHz": 8.18, "highest_NQR_line_MHz": 2.26}, "O7": {"Vzz_1e21_V_per_m2": 12.6, "asymmetry": 0.92, "isotope": "17O", "quadrupole_coupling_size_MHz": 7.79, "highest_NQR_line_MHz": 2.09}, "O8": {"Vzz_1e21_V_per_m2": 9.49, "asymmetry": 0.47, "isotope": "17O", "quadrupole_coupling_size_MHz": 5.87, "highest_NQR_line_MHz": 1.7}, "O9": {"Vzz_1e21_V_per_m2": 11.3, "asymmetry": 0.92, "isotope": "17O", "quadrupole_coupling_size_MHz": 7.01, "highest_NQR_line_MHz": 1.88}}}, "ground_state": {"method": "r²SCAN+rVV10", "program": "dft", "energy_above_hull_meV_per_atom": 0, "magnetic_order": "none"}, "notes_on_the_results": {"notes": ["By Löwdin's projections, Al's p orbital along the axis of Vzz holds 0.42 electrons, and the two across it 0.41 each on average. These counts move charge from anions to cations, so they compare only between sites with like neighbours, and to about 0.03 electron. In our tests an imbalance of under 0.2 electron followed the gradient poorly.", "Where the asymmetry is near 1, Vzz's sign and axis say little."]}, "run_times": {"this_property": ["r²SCAN+rVV10 single point with electric field gradients (68 atoms, 72 k-points): 28 s on 16 vCPUs (AMD EPYC).", "r²SCAN+rVV10 single point (68 atoms, 72 k-points): 55 s on 16 vCPUs (AMD EPYC).", "Together these used 22 vCPU-minutes."]}}